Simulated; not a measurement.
{"formula": "TiSb", "space_group": "P6_3/mmc", "property": "surface energy and work function", "of": {"face": "(0 0 0 1)", "termination": "half a plane of Sb, with Ti at 1.55 Å beneath it as cut"}, "method": {"name": "r²SCAN on a slab", "program": "dft", "known_error": "In our r²SCAN tests on four faces of Fe and Ni, work functions were 0.25 to 1.0 eV too low, and Fe's mean surface energy matched measurement; other magnets' are untested."}, "notes": ["Those differ slightly, which adds to the error of any difference between the runs, and can by itself fail a check.", "The slab was started in the crystal's magnetic order, and no other was tried at the face.", "The surface stress is rough: in our test on one face of a metal, it went from 0.8 to 1.9 N/m with the mesh and the thickness.", "The moments are sizes, for each element's outermost atoms, however deep those lie. Each is within a sphere whose radius is about 0.4 of its atom's shortest bond, so a change in that bond at the face changes the value by that alone.", "The cut leaves half of one plane on each side, and a face that ends in a whole plane can have very different values.", "The cut breaks 21.1 Ti–Sb (2.81 Å) and 7.0 Ti–Ti (3.11 Å) bonds per nm², for the two new faces together.", "The slab is bare and stoichiometric. A learned potential (PET-OMat) chose its cut and starting positions, from which r²SCAN relaxed it, with its middle held. A reconstruction may have been missed, and no other thickness was tried.", "The values leave out spin–orbit coupling."], "caution": "The crystal's structure or ground state is in some doubt; see the notes after the results.", "values": {"surface_energy_J_per_m2": 1.58, "work_function_eV": 4.7, "tensile_surface_stress_averaged_over_directions_N_per_m": 0.9, "outer_atoms_move_out_from_slab_middle_A": {"Sb": 0.09}, "moment_within_spheres_of_topmost_atoms_μB": {"Ti": {"least": 0.02, "greatest": 0.84}}, "their_moment_within_spheres_in_the_crystal_μB": {"Ti": 0.31}}, "structure": {"cell": {"a": 4.048, "c": 6.216}, "sites": [["Ti", "2a", 0, 0, 0], ["Sb", "2c", "1/3", "2/3", 0.25]], "relaxed_in": "r²SCAN", "starting_structure": "a measured one from the Crystallography Open Database", "slab": {"atoms": 32, "thickness_A": 12.4, "surface_cell": {"a": 7.02, "b": 8.08, "gamma": 90.0}}}, "ground_state": {"method": "r²SCAN", "program": "dft", "energy_above_hull_meV_per_atom": 0, "magnetic_order": "antiferromagnetic", "kind_of_order_is_decided_in_this_method": false}, "notes_on_the_results": {"notes": ["Another cut of this face gives 1.61 J/m².", "The remaining notes are on the crystal's structure and ground state.", "Only estimates put some other structures of this formula higher, so one may still be lower. They rest partly on a stored DFT result in the DFT code's r²SCAN+rVV10, shifted by a fit to the scale of the DFT code's r²SCAN, and partly on structures that a learned potential relaxed, and DFT didn't.", "The magnetic order is undecided, since the lowest states are too close to rank with confidence. DFT often gives a metal weak moments that the real one lacks, so this one's may not be real."]}, "run_times": {"this_property": ["The learned potential PET-OMat, first guess at the structure, which DFT may not use (8 atoms): 8 s on 4 vCPUs (AMD EPYC).", "The learned potential PET-OMat, screening and relaxations of candidate slabs, 4 runs (at most 96 atoms): from 31 s (1 face) to 2.6 min (13 faces) on 16 vCPUs, summing to 4.3 min.", "r²SCAN relaxation in a fixed cell, 5 runs (spin-polarised, cell with vacuum): from 97 s (16 atoms, 54 k-points, 5 steps) to 5.2 min (32 atoms, 30 k-points, 4 steps) on 16 vCPUs (AMD EPYC), summing to 15 min.", "r²SCAN single point, 4 runs (spin-polarised): from 27 s (16 atoms, 616 k-points) to 4.3 min (24 atoms, 84 k-points, cell with vacuum) on 16 vCPUs (AMD EPYC), summing to 8.6 min.", "r²SCAN single point, 3 runs (8 atoms, spin-polarised): from 87 s (1,232 k-points) to 2.1 min (1,176 k-points) on 4 vCPUs (Intel Xeon), summing to 5.3 min.", "r²SCAN single point (32 atoms, 56 k-points, spin-polarised, cell with vacuum): 15 min on 16 vCPUs (AMD EPYC).", "Together these used 12 vCPU-hours.", "These runs were for 4 cuts of its faces together."]}}